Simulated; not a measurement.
{"material": "Ta₅Si₃ on diamond(110)", "family": "contacts to diamond", "design": {"semiconductor": "diamond", "face": "(110)", "contact": "Ta5Si3", "termination": null}, "name": "Ta₅Si₃ on diamond(110)", "semiconductor": "diamond", "semiconductor_face": "(110)", "contact": "Ta5Si3", "contact_structure": "relaxed from COD 1528331", "contact_space_group": "I4/mcm", "spin": "none, so any magnetic order is left out", "terminating_element": null, "segregated_element": null, "method": "Periodic cells of alternating semiconductor and contact, each with two interfaces and its own orientation of the contact, which takes the strain. The learned potential PET-MAD chose each cell's endings and arrangement. Our DFT code then relaxed all but the semiconductor's middle in r²SCAN (PAW, 480 eV). A barrier joins r²SCAN's Fermi level to the bulk's HSE06 band edges through the electrostatic potential in that middle, with spin–orbit coupling in the valence edge. It and the interface energy are means of the cell's two interfaces. The interface energy is against the bulk semiconductor and the strained contact, whose strain energy is the learned potential's, at the chemical potentials given, which are in the middle of any range that is left free, and against the pure element for any added atoms. That with no reservoir has each cell at the potentials that favour it least, of those that the two crystals allow. A relaxation has settled once its forces are under 0.12 eV/Å and the next step promises under 0.03 eV, or once they are under 0.35 eV/Å and two steps have gained under 0.03 eV.", "check_against_measurements": {"summary": "This method failed its comparison with measurements on such contacts. Against published hole barriers of 38 contacts on bare or terminated diamond, it was 0.62 eV off (root mean square), and 0.31 eV too high on average. The difference between two contacts or terminations was 0.66 eV off, which ties with the 0.67 eV of predicting none. Compounds and interface energies are unchecked. That comparison came before terminated faces were made to keep their order, and a rerun of most of those cases was no better. The calculated gap is 5.30 eV, against a measured 5.47 (as quoted by Baumann and Nemanich, Journal of Applied Physics 83, 2072, 1998). So these values are this method's, and aren't known to be a real contact's.", "properties": {}}, "notes": ["with one cell, the barrier is that of the arrangement found, and another search could give a different one", "every interface is clean and at 0 K; the search lets the outer 3 to 4 Å of each crystal mix, which for a reactive metal can take up most or all of the contact, as that may be only 11 Å thick", "the search is short and can miss the lowest arrangement, and the barriers have no image lowering or band bending", "the k-mesh is shifted to leave out the zone's centre, so states at a band's very edge aren't sampled; a negative barrier means that the Fermi level lies in the band, and its size is rough", "VASP supplied the band edges' small steps from the k-mesh to the true extrema, and the spin–orbit shift"], "electron_barrier_eV": 4.16, "hole_barrier_eV": 1.14, "hse06_band_gap_eV": 5.3, "interface_energy_J_per_m2": 4.06, "interface_energy_with_no_reservoir_J_per_m2": 4.12, "values_are": "means over the cells", "cells_without_a_result": 0, "barrier_standard_error_eV": 0.14, "barrier_standard_error_is": "from the 0.14 eV by which such a contact's cells usually scatter", "chemical_potentials_against_the_elements_eV": {"C": 0.0, "Ta": -0.53, "Si": -0.89}, "cells": [{"contact_face": "(110)", "contact_strains_percent": [4.0, -5.5], "area_angstrom2": 53.8, "formula": "C157Si17Ta29", "electron_barrier_eV": 4.16, "hole_barrier_eV": 1.14, "interface_energy_J_per_m2": 4.06, "k_mesh": [4, 4, 1], "largest_force_eV_per_angstrom": 0.323, "relaxation_settled": true, "thickest_mixed_layer_angstrom": 0.0, "contact_atoms": 46, "contact_atoms_over_3.6_angstrom_from_the_semiconductors": 29, "structure_from_the_learned_potential": {"lattice_angstrom": [[2.518, 7.121, 0.0], [-7.553, 0.0, 0.0], [0.245, -0.073, 30.192]], "species": ["Ta", "Ta", "Ta", "Ta", "Si", "Si", "Si", "Ta", "Ta", "Si", "Si", "Ta", "Ta", "Ta", "C", "C", "C", "C", "C", "C", "C", "C", "C", "C", "C", "C", "C", "C", "C", "C", "C", "C", "C", "C", "C", "C", "C", "C", "C", "C", "C", "C", "C", "C", "C", "C", "C", "C", "C", "C", "C", "C", "C", "C", "C", "C", "C", "C", "C", "C", "C", "C", "C", "C", "C", "C", "C", "C", "C", "C", "C", "C", "C", "C", "C", "C", "C", "C", "C", "C", "C", "C", "C", "C", "C", "C", "C", "C", "C", "C", "C", "C", "C", "C", "C", "C", "C", "C", "C", "C", "C", "C", "C", "C", "C", "C", "C", "C", "C", "C", "C", "C", "C", "C", "C", "C", "C", "C", "C", "C", "C", "C", "C", "C", "C", "C", "C", "C", "C", "C", "C", "C", "C", "C", "C", "C", "C", "C", "C", "C", "C", "C", "C", "C", "C", "C", "C", "C", "C", "C", "C", "C", "C", "C", "C", "C", "C", "C", "C", "C", "C", "C", "C", "C", "C", "C", "C", "C", "C", "C", "C", "Si", "Ta", "Ta", "Si", "Ta", "Ta", "Si", "Ta", "Ta", "Ta", "Ta", "Si", "Si", "Ta", "Ta", "Si", "Ta", "Ta", "Ta", "Ta", "Si", "Si", "Si", "Ta", "Ta", "Ta", "Ta", "Si", "Si", "Ta", "Ta", "Si"], "cartesian_positions_angstrom": [[-3.094, 1.866, -12.319], [1.151, 6.598, -12.3], [-3.585, 6.794, -12.212], [-1.95, 4.413, -12.198], [-5.657, 2.184, -12.154], [0.576, 4.072, -12.1], [-1.09, 6.823, -11.118], [-4.884, 4.087, -10.454], [-0.103, 2.109, -10.209], [-5.11, 6.574, -10.034], [-2.583, 2.693, -9.892], [-4.946, 1.375, -9.868], [0.102, 5.112, -9.838], [-2.634, 5.524, -9.687], [-0.009, 3.549, -8.217], [-1.246, 0.892, -8.211], [0.032, 7.116, -8.216], [-5.027, 3.524, -8.184], [0.01, 0.071, -8.206], [-2.516, 3.584, -8.184], [-3.807, 4.4, -8.166], [1.282, 4.375, -8.165], [-1.252, 4.458, -8.142], [-6.294, 0.922, -8.141], [-3.742, 0.844, -8.127], [-5.031, 0.033, -8.127], [-5.037, 6.222, -6.937], [-1.262, 1.794, -6.952], [-0.006, 2.667, -6.941], [-5.019, 2.639, -6.93], [1.28, 5.329, -6.934], [-2.514, 2.665, -6.932], [-3.793, 5.344, -6.927], [0.034, 6.228, -6.931], [-3.756, 1.771, -6.913], [-2.521, 6.221, -6.911], [-6.294, 1.803, -6.918], [-1.242, 5.352, -6.902], [-5.041, 7.128, -5.676], [-5.023, 3.554, -5.671], [0.002, 3.56, -5.665], [-2.513, 3.561, -5.673], [-3.772, 4.454, -5.661], [-1.254, 4.452, -5.659], [-1.26, 0.896, -5.674], [-2.52, 7.123, -5.657], [-2.505, -0.006, -5.662], [1.269, 4.442, -5.664], [-3.763, 0.882, -5.655], [-6.3, 0.899, -5.659], [-5.04, 6.23, -4.414], [0.004, 2.662, -4.405], [-3.777, 5.346, -4.399], [-3.773, 1.775, -4.402], [-2.523, 2.678, -4.411], [-1.26, 5.335, -4.403], [0.001, 6.227, -4.403], [-1.265, 1.782, -4.41], [-5.032, 2.668, -4.406], [1.259, 5.337, -4.408], [-6.289, 1.776, -4.4], [-2.516, 6.233, -4.4], [-2.518, 0.0, -3.147], [-1.259, 4.451, -3.147], [-2.518, 3.561, -3.147], [-3.777, 0.89, -3.147], [-7.553, 0.0, -3.147], [1.259, 4.451, -3.147], [0.0, 3.561, -3.147], [-1.259, 0.89, -3.147], [-5.036, 0.0, -3.147], [-3.777, 4.451, -3.147], [-5.036, 3.561, -3.147], [-6.294, 0.89, -3.147], [-1.259, 1.78, -1.888], [0.0, 6.231, -1.888], [-1.259, 5.341, -1.888], [-2.518, 2.67, -1.888], [-6.294, 1.78, -1.888], [-5.036, 6.231, -1.888], [1.259, 5.341, -1.888], [0.0, 2.67, -1.888], [-3.777, 1.78, -1.888], [-2.518, 6.231, -1.888], [-3.777, 5.341, -1.888], [-5.036, 2.67, -1.888], [0.0, 3.561, -0.629], [-1.259, 0.89, -0.629], [-2.518, 0.0, -0.629], [-1.259, 4.451, -0.629], [-5.036, 3.561, -0.629], [-6.294, 0.89, -0.629], [0.0, 0.0, -0.629], [1.259, 4.451, -0.629], [-2.518, 3.561, -0.629], [-3.777, 0.89, -0.629], [-5.036, 0.0, -0.629], [-3.777, 4.451, -0.629], [1.259, 5.341, 0.629], [0.0, 2.67, 0.629], [-1.259, 1.78, 0.629], [0.0, 6.231, 0.629], [-3.777, 5.341, 0.629], [-5.036, 2.67, 0.629], [-6.294, 1.78, 0.629], [-5.036, 6.231, 0.629], [-1.259, 5.341, 0.629], [-2.518, 2.67, 0.629], [-3.777, 1.78, 0.629], [-2.518, 6.231, 0.629], [-7.553, 0.0, 1.888], [1.259, 4.451, 1.888], [0.0, 3.561, 1.888], [-1.259, 0.89, 1.888], [-5.036, 0.0, 1.888], [-3.777, 4.451, 1.888], [-5.036, 3.561, 1.888], [-6.294, 0.89, 1.888], [-2.518, 0.0, 1.888], [-1.259, 4.451, 1.888], [-2.518, 3.561, 1.888], [-3.777, 0.89, 1.888], [-6.294, 1.78, 3.147], [-5.036, 6.231, 3.147], [1.259, 5.341, 3.147], [0.0, 2.67, 3.147], [-3.777, 1.78, 3.147], [-2.518, 6.231, 3.147], [-3.777, 5.341, 3.147], [-5.036, 2.67, 3.147], [-1.259, 1.78, 3.147], [0.0, 6.231, 3.147], [-1.259, 5.341, 3.147], [-2.518, 2.67, 3.147], [-3.775, 0.881, 4.398], [-5.034, 3.563, 4.395], [-2.526, 7.119, 4.4], [1.263, 4.458, 4.411], [-6.3, 0.889, 4.406], [-1.263, 4.456, 4.399], [-2.514, -0.002, 4.409], [-1.253, 0.892, 4.414], [-2.518, 3.562, 4.411], [-0.001, 3.574, 4.412], [-5.031, 7.125, 4.404], [-3.779, 4.449, 4.419], [-5.033, 2.661, 5.626], [-3.766, 1.77, 5.648], [-1.286, 5.358, 5.652], [1.267, 5.376, 5.671], [-6.286, 1.799, 5.669], [-2.518, 2.653, 5.665], [-2.528, 6.216, 5.662], [-0.009, 6.219, 5.676], [-1.248, 1.801, 5.684], [-3.793, 5.337, 5.694], [-5.026, 6.246, 5.677], [0.002, 2.665, 5.698], [-1.301, 4.44, 6.836], [-5.011, 0.02, 6.85], [-0.036, 3.657, 6.869], [-5.078, 3.506, 6.86], [-3.753, 0.851, 6.879], [-6.226, 0.879, 6.878], [1.25, 4.461, 6.892], [-2.469, 0.03, 6.902], [-1.262, 0.886, 6.907], [-2.527, 3.519, 6.916], [-7.523, 0.075, 6.949], [-3.83, 4.362, 6.968], [-3.876, 4.96, 8.347], [-5.277, 2.256, 8.418], [1.382, 6.352, 8.678], [-2.668, 1.643, 8.686], [0.721, 3.895, 8.746], [-3.367, 6.888, 8.852], [-1.797, 4.342, 8.906], [-0.996, 6.594, 9.806], [-4.53, 4.156, 10.245], [0.066, 2.005, 10.359], [-4.698, 1.344, 10.956], [0.266, 4.847, 11.049], [-2.3, 3.0, 11.067], [-4.82, 6.61, 11.076], [-2.041, 0.53, 11.809], [-2.482, 5.577, 11.825], [-6.012, 3.058, 12.195], [-5.338, 5.323, 13.367], [-6.734, 0.793, 13.358], [-3.659, 2.974, 13.354], [-0.847, 3.147, 13.352], [-4.19, 0.457, 13.332], [-0.337, 5.675, 13.37], [-6.035, 3.058, 14.542], [-2.498, 5.566, 14.885], [-2.013, 0.566, 14.872], [-4.796, 1.28, 15.67], [0.259, 4.814, 15.686], [-4.75, 6.632, 15.651], [-2.247, 3.088, 15.648], [-4.541, 4.122, 16.508], [0.003, 1.999, 16.516], [-1.002, 6.612, 16.765]]}, "structure_relaxed_in_r2scan": {"lattice_angstrom": [[2.518, 7.121, 0.0], [-7.553, 0.0, 0.0], [0.272, -0.16, 30.206]], "species": ["Ta", "Ta", "Ta", "Ta", "Si", "Si", "Si", "Ta", "Ta", "Si", "Si", "Ta", "Ta", "Ta", "C", "C", "C", "C", "C", "C", "C", "C", "C", "C", "C", "C", "C", "C", "C", "C", "C", "C", "C", "C", "C", "C", "C", "C", "C", "C", "C", "C", "C", "C", "C", "C", "C", "C", "C", "C", "C", "C", "C", "C", "C", "C", "C", "C", "C", "C", "C", "C", "C", "C", "C", "C", "C", "C", "C", "C", "C", "C", "C", "C", "C", "C", "C", "C", "C", "C", "C", "C", "C", "C", "C", "C", "C", "C", "C", "C", "C", "C", "C", "C", "C", "C", "C", "C", "C", "C", "C", "C", "C", "C", "C", "C", "C", "C", "C", "C", "C", "C", "C", "C", "C", "C", "C", "C", "C", "C", "C", "C", "C", "C", "C", "C", "C", "C", "C", "C", "C", "C", "C", "C", "C", "C", "C", "C", "C", "C", "C", "C", "C", "C", "C", "C", "C", "C", "C", "C", "C", "C", "C", "C", "C", "C", "C", "C", "C", "C", "C", "C", "C", "C", "C", "C", "C", "C", "C", "C", "C", "Si", "Ta", "Ta", "Si", "Ta", "Ta", "Si", "Ta", "Ta", "Ta", "Ta", "Si", "Si", "Ta", "Ta", "Si", "Ta", "Ta", "Ta", "Ta", "Si", "Si", "Si", "Ta", "Ta", "Ta", "Ta", "Si", "Si", "Ta", "Ta", "Si"], "cartesian_positions_angstrom": [[-3.069, 1.911, -12.344], [1.127, 6.64, -12.311], [-3.58, 6.857, -12.207], [-1.968, 4.518, -12.199], [-5.625, 2.266, -12.142], [0.575, 4.133, -12.095], [-1.083, 6.909, -11.083], [-4.888, 4.153, -10.354], [-0.12, 2.192, -10.318], [-5.114, 6.678, -10.034], [-2.621, 2.619, -9.856], [-4.978, 1.428, -9.824], [0.121, 5.188, -9.821], [-2.609, 5.549, -9.683], [-0.014, 3.561, -8.238], [-1.266, 0.877, -8.195], [0.022, 7.105, -8.22], [-5.029, 3.528, -8.176], [-0.003, 0.055, -8.178], [-2.521, 3.583, -8.171], [-3.8, 4.399, -8.154], [1.284, 4.381, -8.158], [-1.259, 4.462, -8.141], [-6.319, 0.914, -8.13], [-3.74, 0.843, -8.122], [-5.049, 0.04, -8.148], [-5.052, 6.226, -6.947], [-1.27, 1.788, -6.955], [-0.012, 2.657, -6.951], [-5.027, 2.637, -6.934], [1.261, 5.328, -6.94], [-2.512, 2.668, -6.92], [-3.8, 5.349, -6.938], [0.014, 6.222, -6.935], [-3.757, 1.769, -6.919], [-2.526, 6.225, -6.91], [-6.301, 1.793, -6.92], [-1.253, 5.352, -6.91], [-5.039, 7.116, -5.674], [-5.036, 3.55, -5.672], [-0.003, 3.559, -5.686], [-2.518, 3.566, -5.663], [-3.787, 4.445, -5.668], [-1.256, 4.454, -5.656], [-1.259, 0.883, -5.676], [-2.525, 7.124, -5.659], [-2.512, -0.008, -5.668], [1.262, 4.442, -5.669], [-3.771, 0.879, -5.657], [-6.304, 0.891, -5.66], [-5.038, 6.228, -4.407], [-0.006, 2.671, -4.411], [-3.778, 5.339, -4.41], [-3.78, 1.776, -4.406], [-2.521, 2.667, -4.404], [-1.26, 5.341, -4.403], [0.002, 6.227, -4.403], [-1.261, 1.779, -4.416], [-5.038, 2.667, -4.406], [1.259, 5.336, -4.408], [-6.301, 1.78, -4.406], [-2.52, 6.23, -4.402], [-2.518, 0.0, -3.147], [-1.259, 4.451, -3.147], [-2.518, 3.561, -3.147], [-3.777, 0.89, -3.147], [-7.553, 0.0, -3.147], [1.259, 4.451, -3.147], [0.0, 3.561, -3.147], [-1.259, 0.89, -3.147], [-5.036, 0.0, -3.147], [-3.777, 4.451, -3.147], [-5.036, 3.561, -3.147], [-6.294, 0.89, -3.147], [-1.259, 1.78, -1.888], [0.0, 6.231, -1.888], [-1.259, 5.341, -1.888], [-2.518, 2.67, -1.888], [-6.294, 1.78, -1.888], [-5.036, 6.231, -1.888], [1.259, 5.341, -1.888], [0.0, 2.67, -1.888], [-3.777, 1.78, -1.888], [-2.518, 6.231, -1.888], [-3.777, 5.341, -1.888], [-5.036, 2.67, -1.888], [0.0, 3.561, -0.629], [-1.259, 0.89, -0.629], [-2.518, 0.0, -0.629], [-1.259, 4.451, -0.629], [-5.036, 3.561, -0.629], [-6.294, 0.89, -0.629], [0.0, 0.0, -0.629], [1.259, 4.451, -0.629], [-2.518, 3.561, -0.629], [-3.777, 0.89, -0.629], [-5.036, 0.0, -0.629], [-3.777, 4.451, -0.629], [1.259, 5.341, 0.629], [0.0, 2.67, 0.629], [-1.259, 1.78, 0.629], [0.0, 6.231, 0.629], [-3.777, 5.341, 0.629], [-5.036, 2.67, 0.629], [-6.294, 1.78, 0.629], [-5.036, 6.231, 0.629], [-1.259, 5.341, 0.629], [-2.518, 2.67, 0.629], [-3.777, 1.78, 0.629], [-2.518, 6.231, 0.629], [-7.553, 0.0, 1.888], [1.259, 4.451, 1.888], [0.0, 3.561, 1.888], [-1.259, 0.89, 1.888], [-5.036, 0.0, 1.888], [-3.777, 4.451, 1.888], [-5.036, 3.561, 1.888], [-6.294, 0.89, 1.888], [-2.518, 0.0, 1.888], [-1.259, 4.451, 1.888], [-2.518, 3.561, 1.888], [-3.777, 0.89, 1.888], [-6.294, 1.78, 3.147], [-5.036, 6.231, 3.147], [1.259, 5.341, 3.147], [0.0, 2.67, 3.147], [-3.777, 1.78, 3.147], [-2.518, 6.231, 3.147], [-3.777, 5.341, 3.147], [-5.036, 2.67, 3.147], [-1.259, 1.78, 3.147], [0.0, 6.231, 3.147], [-1.259, 5.341, 3.147], [-2.518, 2.67, 3.147], [-3.773, 0.877, 4.396], [-5.034, 3.569, 4.386], [-2.526, 7.115, 4.403], [1.257, 4.454, 4.401], [-6.297, 0.888, 4.406], [-1.256, 4.453, 4.399], [-2.51, -0.0, 4.413], [-1.252, 0.894, 4.421], [-2.509, 3.557, 4.411], [-0.002, 3.562, 4.42], [-5.03, 7.125, 4.415], [-3.771, 4.447, 4.416], [-5.037, 2.662, 5.619], [-3.772, 1.771, 5.644], [-1.272, 5.347, 5.662], [1.27, 5.37, 5.662], [-6.28, 1.797, 5.666], [-2.522, 2.645, 5.67], [-2.515, 6.207, 5.669], [0.002, 6.208, 5.67], [-1.249, 1.808, 5.692], [-3.782, 5.328, 5.697], [-5.017, 6.236, 5.694], [0.009, 2.663, 5.706], [-1.284, 4.432, 6.834], [-4.994, 0.01, 6.85], [-0.034, 3.647, 6.885], [-5.077, 3.514, 6.846], [-3.745, 0.851, 6.865], [-6.212, 0.868, 6.877], [1.255, 4.469, 6.869], [-2.46, 0.036, 6.889], [-1.253, 0.887, 6.922], [-2.529, 3.512, 6.918], [-7.516, 0.063, 6.94], [-3.828, 4.352, 6.958], [-3.878, 4.944, 8.34], [-5.258, 2.231, 8.377], [1.399, 6.383, 8.693], [-2.7, 1.677, 8.718], [0.779, 3.881, 8.681], [-3.32, 6.827, 8.853], [-1.756, 4.323, 8.884], [-0.967, 6.588, 9.792], [-4.489, 4.121, 10.241], [0.103, 1.992, 10.342], [-4.676, 1.315, 10.967], [0.315, 4.834, 11.004], [-2.251, 2.994, 11.067], [-4.787, 6.603, 11.069], [-2.012, 0.52, 11.821], [-2.458, 5.569, 11.814], [-5.982, 3.051, 12.174], [-5.295, 5.301, 13.361], [-6.706, 0.792, 13.365], [-3.641, 2.95, 13.357], [-0.812, 3.126, 13.356], [-4.156, 0.435, 13.332], [-0.297, 5.654, 13.346], [-6.013, 3.038, 14.544], [-2.467, 5.553, 14.843], [-1.993, 0.539, 14.861], [-4.766, 1.264, 15.679], [0.268, 4.785, 15.69], [-4.714, 6.617, 15.67], [-2.214, 3.075, 15.659], [-4.533, 4.096, 16.502], [0.031, 1.976, 16.552], [-0.99, 6.584, 16.785]]}}], "notes_on_the_results": {"notes": ["the search could add or remove atoms at the chemical potentials given, as if from a reservoir, and the interface energy includes what that gained; had the two crystals been their only source, with pure elements left over, the same cells would give 4.12 J/m², or less if those elements reacted in turn"]}, "run_times": ["structure search with the learned potential PET-MAD (203 atoms): 1,092 s on 16 vCPUs (AMD EPYC).", "r²SCAN relaxation in our DFT code (203 atoms): 269 s on 16 vCPUs (Intel Xeon).", "r²SCAN single point in our DFT code (203 atoms): 508 s on 16 vCPUs (Intel Xeon)."]}